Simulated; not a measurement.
{"formula": "Zr5Sb3", "space_group": "P6_3/mcm", "property": "Bader charges", "method": {"name": "r²SCAN, with Bader's analysis of the density", "program": "our DFT code", "known_error": "In our tests on over 100 crystals, our DFT code's and VASP's mean charges of an element differed by 0.01 e in the median, and by about 0.3 e at most, in perchlorates, where our DFT code's match a calculation with all the electrons."}, "notes": ["Sites are numbered by element in the order of the structure's list, and are given only where an element's atoms differ by 0.05 e or more.", "A Bader charge is not an oxidation state: in a salt it's usually smaller, and in an alloy it also counts how the atoms share the space.", "Our own script averages the atoms' charges, and gives any maximum of the density on a bond between two like atoms of a non-metal or metalloid to those atoms.", "Electrons between the atoms, as in an electride, count as an atom's unless the density has a maximum there.", "The values leave out spin–orbit coupling.", "The remaining notes are on the crystal's structure and ground state.", "A real form can lie above another if it is made at high pressure or temperature. DFT can also misrank two forms, as r²SCAN puts rutile above anatase, and hcp Co above bcc."], "caution": "The crystal's structure or ground state is in some doubt; see the notes after the results.", "structure": {"cell": {"a": 8.499, "c": 5.773}, "sites": [["Zr", "4d", "1/3", "2/3", 0], ["Zr", "6g", 0.2551, 0, 0.25], ["Sb", "6g", 0.6138, 0, 0.25]], "relaxed_in": "r²SCAN", "starting_structure": "a calculated one from the Materials Project"}, "values": {"mean_charges_e": {"Zr": 1.05, "Sb": -1.75}, "charges_of_unlike_sites_e": {"Zr1": 0.98, "Zr2": 1.1}, "mean_basin_volumes_Å3": {"Zr": 18.1, "Sb": 30.0}}, "ground_state": {"method": "r²SCAN", "program": "our DFT code", "energy_above_hull_meV_per_atom": 21, "magnetic_order": "ferromagnetic", "kind_of_order_is_decided_in_this_method": false}, "notes_on_the_results": {"notes": ["The remaining notes are on the crystal's structure and ground state.", "Another structure of this formula, one from the Materials Project in space group Pnma, lies 9 meV per atom below the crystal.", "The magnetic order is undecided, since the lowest states are too close to rank with confidence. DFT often gives a metal weak moments that the real one lacks, so this one's may not be real."]}, "run_times": {"this_property": ["Our DFT code, r²SCAN single point with Bader charges (16 atoms, 324 k-points, spin-polarised): 46 s on 16 vCPUs (AMD EPYC)."]}}